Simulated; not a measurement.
{"formula": "V4FeGe3", "space_group": "I4/mcm", "property": "magnetic ground state among collinear orders", "method": {"name": "r²SCAN", "program": "dft", "known_error": "On metals of V to Ni other than oxides and halides in our tests, it told rightly whether a magnet has a net moment or is an antiferromagnet in 82 of 96, made strong magnets' net moments 14% too large on average, and gave moments to 13 of 22 that have no magnetic order. Its competing phases and elements may have used any of our builds. Put on one zero, their energies agreed within 0.13 meV per atom in nine of ten, but about one magnetic run in fifty ended in another state."}, "notes": ["The moments are spins alone, and a site's is that within a sphere whose radius is about 0.4 of its atom's shortest bond.", "Moments that are too large can reverse the polarisation's sign, as they do in iron.", "In our tests r²SCAN made most magnetic metals' net moments too large, a few by over half. A weak moment can be several times too large, and even a large one may not be real."], "caution": "Some of these results are doubtful; see the notes after them.", "structure": {"cell": {"a": 9.606, "c": 4.802}, "sites": [["V", "16k", 0.0794, 0.2252, 0], ["Fe", "4b", 0, 0.5, 0.25], ["Ge", "4a", 0, 0, 0.25], ["Ge", "8h", 0.1615, 0.6615, 0]], "relaxed_in": "r²SCAN", "starting_structure": "a calculated one from the Alexandria database"}, "values": {"magnetic_order": "ferrimagnetic", "kind_of_order_is_decided_in_this_method": true, "net_moment_μB_per_formula_unit": 2.87, "magnetisation_T": 0.3, "site_moments_μB": {"V": [1.39, -1.3], "Fe": 2.79}, "spin_polarisation_at_fermi_level_percent": -25, "list_of_orders": [{"order": "the ground state's order (spins opposed in none of the Fe–Fe pairs at 2.39 Å, all of the V–V pairs at 2.62 Å, none at 4.54 Å and none of the Fe–Fe pairs at 6.71 Å)", "energy_meV_per_magnetic_atom": -25}, {"order": "parallel spins (0.1 μB on V)", "energy_meV_per_magnetic_atom": 0}, {"order": "spins opposed in none of the Fe–Fe pairs at 2.39 Å and all at 6.71 Å (0.1 μB on V)", "energy_meV_per_magnetic_atom": 0.4}, {"order": "spins opposed in all of the Fe–Fe pairs at 2.39 Å, all of the V–V pairs at 2.62 Å, none at 4.54 Å and all of the Fe–Fe pairs at 6.71 Å (1.0 μB on V)", "energy_meV_per_magnetic_atom": 68}]}, "ground_state": {"method": "r²SCAN", "program": "dft", "energy_above_hull_meV_per_atom": 0}, "notes_on_the_results": {"notes": ["By their coarse meshes of k-points, the list's energies can be several meV off.", "The polarisation is averaged over about 0.1 eV, and is negative since it favours the minority spin.", "Spins are parallel out to 2.40 Å, and opposed in all of the V–V pairs at 2.65 Å and in all at 2.84 Å.", "This is the lowest state found from 80 collinear starts. The list's distances and energies, per V or Fe atom, are from rougher runs with fewer k-points, on the structure relaxed from parallel spins. With the two compared states relaxed and with the full k-points, this state lies 35 meV per V or Fe atom below parallel spins. The list leaves out further states, from +0.8 up.", "In its magnetic order, a distortion shifts atoms by up to 0.02 Å, which is averaged out in the structure that is given."]}}